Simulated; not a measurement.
{"formula": "Co4AlGe3", "space_group": "R3", "property": "relaxed structure and formation energy", "method": {"name": "r²SCAN", "program": "dft", "known_error": "On magnetic metals in our tests, it missed measured formation enthalpies by 0.08 eV per atom and volumes by 2% on average. Its competing phases and elements may have used one too. Put on one zero, their energies agreed within 0.13 meV per atom in nine of ten, but about one magnetic run in fifty ended in another state."}, "notes": ["A learned potential took the relaxation's first steps, and DFT finished it. No distortion of lower symmetry was looked for, except any that an order of spins or orbitals brings, so the crystal may be unstable against one.", "The hull is built from a list of measured and predicted phases of these elements, in the same method. Most of those were relaxed by a learned potential and then loosely by DFT, which in a few left the potential's cell as it was.", "In our tests the cohesive energies of 22 transition metals missed by 0.4 eV per atom on average, and a compound carries its elements' errors in proportion.", "The states at the Fermi level are averaged over about 0.1 eV.", "A label such as Co1 counts that element's sites, in the structure's order.", "The formation energy is relative to ferromagnetic fcc Co (lower in r²SCAN than its usual form), fcc Al and diamond Ge.", "Our list of phases has no other structure of this formula, so none was compared.", "r²SCAN puts the magnetic metals Cr, Fe and Co too low in energy beside many of their compounds, so one that has been made can seem unstable, most of all where that element is among its competing phases. In our tests, the formation energies of CoSb, Co₂P, Zr₂Co, HfCo₂, FeGe, FeSi and Cr₃Si lay about 0.1 to 0.2 eV per atom above measured ones, but those of Pt's alloys with Cr or Fe (CrPt₃, FePt, FePt₃ and Fe₃Pt) lay about as far below.", "r²SCAN can give a metal moments that are too large, or that the real one lacks, and can choose the wrong order."], "values": {"formation_energy_eV_per_atom": -0.158, "energy_above_hull_meV_per_atom": 54, "cohesive_energy_eV_per_atom": 4.43, "band_gap_eV": 0.0, "states_at_fermi_level_per_eV_per_atom": 0.2, "unenhanced_sommerfeld_coefficient_mJ_per_K2_per_mol_of_atoms": 0.48, "density_g_per_cm3": 8.22, "volume_Å3_per_atom": 12.14, "magnetic_order": "ferromagnetic", "kind_of_order_is_decided_in_this_method": true, "net_moment_μB_per_formula_unit": 3.0, "dimensions_of_bonding": 3, "is_polar": true, "nearest_neighbours_Å": {"Co–Ge": 2.34, "Co–Al": 2.41}, "neighbours": {"Co1": "6 Ge (3 at 2.36 and 3 at 2.59 Å), 1 Al at 2.41 Å and 6 Co (3 at 2.78 and 3 at 2.85 Å)", "Co2": "5 Ge at 2.34 to 2.59 Å, 2 Al at 2.43 and 2.56 Å and 6 Co (1 at 2.78, 2 at 2.81 and 3 at 2.85 Å)", "Al": "7 Co (1 at 2.41, 3 at 2.43 and 3 at 2.56 Å) and 6 Ge (3 at 2.81 and 3 at 2.82 Å)", "Ge": "7 Co at 2.34 to 2.59 Å and 2 Al at 2.81 and 2.82 Å"}, "shortest_distances_of_other_pairs_Å": {"Ge–Ge": 2.85}, "lowest_mixture_of_other_formulas": [{"formula": "CoGe", "space_group": "Pnma", "share_of_atoms": 0.75, "formation_energy_eV_per_atom": -0.104, "structure_is_by_analogy": true}, {"formula": "CoAl", "space_group": "Pm-3m", "share_of_atoms": 0.25, "formation_energy_eV_per_atom": -0.537, "structure_is_from": "the Materials Project"}], "energy_above_that_mixture_meV_per_atom": 54}, "structure": {"cell": {"a": 6.46, "c": 8.062}, "sites": [["Co", "3a", 0, 0, 0], ["Co", "9b", 0.0146, 0.2581, 0.477], ["Al", "3a", 0, 0, 0.7009], ["Ge", "9b", 0.0985, 0.7114, 0.9111]], "relaxed_in": "r²SCAN", "before_relaxation": {"source": "a calculated one, made by putting other elements into a structure from the Materials Project or the Crystallography Open Database and relaxing it with the learned potential PET-OMat", "space_group": "R3", "cell": {"a": 6.483, "c": 8.089}, "sites": [["Co", "3a", 0, 0, 0], ["Co", "9b", 0.016, 0.2584, 0.4745], ["Al", "3a", 0, 0, 0.699], ["Ge", "9b", 0.0994, 0.7124, 0.9096]]}}, "notes_on_the_results": {"notes": ["The relaxed crystal is itself among the listed phases, one built by analogy with a form of Co₄GaGe₃.", "Its electrons could fill whole bands, but these overlap the next by at least 1.62 eV."]}, "run_times": {"relaxation_and_ground_state": ["The learned potential PET-OMat, first guess at the structure, which DFT may not use (8 atoms): 9 s on 4 vCPUs (AMD EPYC).", "r²SCAN single point, 3 runs (8 atoms): from 12 s (108 k-points, spin-polarised) to 35 s (432 k-points, spin-polarised, light settings) on 4 vCPUs (AMD EPYC), summing to 64 s.", "r²SCAN single point, 7 runs (spin-polarised): from 9 s (16 atoms, 6×6×6 k-mesh, light settings) to 62 s (16 atoms, 448 k-points) on 16 vCPUs (AMD EPYC), summing to 3.0 min.", "r²SCAN relaxation, 2 runs (spin-polarised, 5 steps): 21 s (8 atoms, 432 k-points) and 59 s (16 atoms, 192 k-points) on 16 vCPUs (AMD EPYC).", "r²SCAN single point (8 atoms, 432 k-points, spin-polarised, light settings): 98 s on 4 vCPUs (AMD EPYC).", "r²SCAN single point, 3 runs (spin-polarised, light settings): from 2.0 min to 3.7 min (both of those: 16 atoms, 216 k-points) on 16 vCPUs (AMD EPYC), summing to 8.9 min.", "r²SCAN single point with band energies, 3 runs (8 atoms, 896 k-points, spin-polarised): from 17 s (bands at 15 k-points) to 32 s (bands at 342 k-points) on 16 vCPUs (AMD EPYC), summing to 72 s.", "Together these used 4.0 vCPU-hours."]}}